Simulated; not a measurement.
{"formula": "C14H18MgO", "space_group": "C2/c", "property": "spin–orbit splittings at the band edges", "method": {"name": "r²SCAN with spin–orbit coupling", "program": "dft", "known_error": "In our tests on 11 semiconductors with no atom heavier than tellurium, r²SCAN's split-off energies were typically 5% under the measured ones (in Carrier and Wei, arXiv:cond-mat/0403409), while its gaps are usually too narrow, and its spin splittings have had only one test against measurement (Sakano et al., arXiv:1205.3005)."}, "notes": ["The bands, and so the gap, were made self-consistent with spin–orbit coupling, with no atom moved.", "The crystal has an inversion, which with time reversal keeps every level twofold, so no band's spins are split.", "Coordinates of k are in the reciprocal axes of the conventional cell.", "The remaining notes are on the crystal's structure and ground state.", "In a crystal of molecules, the gap in r²SCAN+rVV10 was typically 35 to 45% narrower than by G₀W₀ in our tests."], "values": {"r²SCAN_gap_without_the_coupling_eV": 4.35, "r²SCAN_gap_with_the_coupling_eV": 4.35, "valence_top_at": "near k = (0.92, 0, −0.33)", "conduction_bottom_at": "near k = (0, 0.25, 0)", "valence_spin_splitting_meV": 0, "valence_spin_splitting_coefficient_α_eV_Å": 0, "conduction_spin_splitting_meV": 0, "conduction_spin_splitting_coefficient_α_eV_Å": 0}, "structure": {"cell": {"a": 12.16, "b": 9.532, "c": 11.138, "beta": 118.15}, "sites": [["Mg", "4e", 0, 0.1407, 0.25], ["H", "8f", 0.0233, 0.4048, 0.4418], ["H", "8f", 0.0412, 0.3263, 0.6563], ["H", "8f", 0.0672, 0.0766, 0.5887], ["H", "8f", 0.1117, 0.3913, 0.8931], ["H", "8f", 0.1286, 0.4421, 0.1948], ["H", "8f", 0.1307, 0.1476, 0.8462], ["H", "8f", 0.1498, 0.1861, 0.0902], ["H", "8f", 0.2488, 0.0717, 0.507], ["H", "8f", 0.26, 0.2778, 0.3476], ["C", "8f", 0.0123, 0.4064, 0.8239], ["C", "8f", 0.0284, 0.4472, 0.1609], ["C", "8f", 0.1178, 0.0117, 0.6777], ["C", "8f", 0.1513, 0.0491, 0.8132], ["C", "8f", 0.1593, 0.1277, 0.1779], ["C", "8f", 0.2124, 0.0673, 0.3978], ["C", "8f", 0.2189, 0.1754, 0.3144], ["O", "4e", 0, 0.3592, 0.25]], "relaxed_in": "r²SCAN+rVV10", "starting_structure": "a measured one from the Crystallography Open Database"}, "ground_state": {"method": "r²SCAN+rVV10", "program": "dft", "energy_above_hull_meV_per_atom": 232, "magnetic_order": "none"}, "notes_on_the_results": {"notes": ["Without the coupling, neither edge is a threefold level that lies clear of the other bands, so no split-off energy is given.", "The remaining notes are on the crystal's structure and ground state.", "Its volume ends 10% smaller than in the measured structure from which it began. The calculation leaves out thermal and zero-point expansion."]}, "run_times": {"this_property": ["r²SCAN single point, 2 runs (68 atoms): 7 s (18 k-points) and 9 s (75 k-points) on 16 vCPUs (AMD EPYC).", "r²SCAN single point with band energies, 3 runs (68 atoms, 18 k-points): from 7 s (bands at 15 k-points) to 14 s (bands at 21 k-points) on 16 vCPUs, summing to 33 s.", "r²SCAN+SOC single point with band energies (68 atoms, 18 k-points, with a search for the band edges over many further k-points): 24 s on 16 vCPUs (Intel Xeon).", "Together these used 19 vCPU-minutes."]}}